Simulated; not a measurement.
{"formula": "PdCrSnO6", "space_group": "P4_2nm", "property": "electronic permittivity and Born charges", "method": {"name": "HSE06 perturbation theory, with the ions held, on the structure from r²SCAN, in its magnetic order", "program": "dft", "known_error": "In our tests of HSE06 on 15 magnetic insulators, beside four in which it gave no value or didn't finish, the electronic permittivity was typically 6% from the measured one, and no crystal's mean error was much over 10%, except in two compounds of Eu, whose values were 20 and 51% too high."}, "notes": ["The indices and the reflectance, at normal incidence, hold well below the gap and above the vibrations, and the polarisability is by Clausius and Mossotti's relation. A single permittivity is a mean over directions, and the single index and the reflectance follow from the mean electronic permittivity. The principal indices are listed lowest first, and the birefringence is their spread.", "Tensors have x along a and y in the plane of a and b, and a Born tensor is that of the atom at its site's listed position, with a row for each direction of the field. An element's sites are numbered in the structure's order.", "The structure's stability wasn't tested in HSE06.", "The values leave out spin–orbit coupling.", "The remaining notes are on the crystal's structure and ground state.", "r²SCAN can choose the wrong magnetic order, or give one to a crystal that really has none."], "caution": "Some of these results are doubtful; see the notes after them.", "values": {"electronic_permittivity": 7.37, "refractive_index": 2.72, "principal_refractive_indices": [2.673, 2.673, 2.799], "birefringence": 0.126, "reflectance_below_the_gap": 0.213, "electronic_polarisability_Å3_per_formula_unit": 15.6, "electronic_permittivity_tensor": [[7.14, 0, 0], [0, 7.14, 0], [0, 0, 7.83]], "born_charges_e": [{"site": "Pd", "mean": 3.77, "tensor": [[3.56, -0.88, 0], [-0.88, 3.56, 0], [0, 0, 4.19]]}, {"site": "Cr", "mean": 5.72, "tensor": [[5.72, -1.96, 0], [-1.96, 5.72, 0], [0, 0, 5.72]]}, {"site": "Sn", "mean": 4.93, "tensor": [[4.9, -0.61, 0], [-0.61, 4.9, 0], [0, 0, 4.98]]}, {"site": "O1", "mean": -2.28, "tensor": [[-1.8, -0.73, -0.29], [-0.73, -1.8, -0.29], [0.08, 0.08, -3.24]]}, {"site": "O2", "mean": -2.45, "tensor": [[-2.62, -1.52, -0.83], [-1.52, -2.62, -0.83], [-0.35, -0.35, -2.13]]}, {"site": "O3", "mean": -2.47, "tensor": [[-2.67, -1.7, 0.16], [-1.7, -2.67, 0.16], [0.53, 0.53, -2.07]]}]}, "structure": {"cell": {"a": 4.562, "c": 9.26}, "sites": [["Pd", "2a", 0, 0, 0], ["Cr", "2a", 0, 0, 0.3348], ["Sn", "2a", 0, 0, 0.6662], ["O", "4c", 0.185, 0.185, 0.1728], ["O", "4c", 0.1931, 0.1931, 0.4927], ["O", "4c", 0.2049, 0.2049, 0.8359]], "relaxed_in": "r²SCAN", "starting_structure": "a calculated one from the Alexandria database"}, "ground_state": {"method": "r²SCAN", "program": "dft", "energy_above_hull_meV_per_atom": 69, "magnetic_order": "antiferromagnetic"}, "notes_on_the_results": {"notes": ["Those differ slightly, which adds to the error of any difference between the runs, and can by itself fail a check.", "The field's first k-mesh was too coarse, so HSE06's response is from a finer one.", "Where the gap without exact exchange is narrow or closed, as it is here, HSE06's electronic permittivity can be far off.", "The remaining notes are on the crystal's structure and ground state.", "Without a U, the gap in r²SCAN of a compound with moments on an open d shell can be several times too narrow."]}, "run_times": {"this_property": ["HSE06 single point (36 atoms, 32 k-points, spin-polarised): 93 s on 16 vCPUs (AMD EPYC).", "HSE06 DFPT permittivity and Born charges with their ground state (36 atoms, 32 k-points, spin-polarised): 70 min on 32 vCPUs (AMD EPYC).", "PBEsol+U single point, 5 runs (36 atoms, 32 k-points, spin-polarised): 24 to 46 s each on 4 vCPUs (AMD EPYC), summing to 3.0 min.", "PBEsol+U single point (36 atoms, 100 k-points, spin-polarised): 17 s on 16 vCPUs (AMD EPYC).", "PBEsol+U search for the lowest filling of the orbitals (36 atoms, 9 k-points, spin-polarised, light settings): 97 s on 4 vCPUs (AMD EPYC).", "PBEsol+U single point with band energies, 2 runs (36 atoms, 100 k-points, spin-polarised): 40 s (bands at 22 k-points) and 43 s (bands at 39 k-points) on 16 vCPUs (AMD EPYC).", "HSE06 DFPT permittivity and Born charges with their ground state (36 atoms, 147 k-points, further k-points of its own for the field's response, spin-polarised): 60 min on 32 vCPUs (Intel Xeon).", "Together these used 70 vCPU-hours."]}}